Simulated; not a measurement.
{"formula": "Ba2CuZn", "space_group": "P6_3/mmc", "property": "one free layer's structure and bands, and the energy to peel it off the crystal", "method": {"name": "r²SCAN+rVV10", "program": "dft", "known_error": "In our tests its exfoliation energies lay within the wide scatter of measurements for three crystals and 35% under the one measurement for a fourth, and of gapless layers only graphene has been compared, whose work function it put 0.3 eV too low."}, "notes": ["The layer's values leave out spin–orbit coupling.", "The layer was relaxed with about 14 Å of vacuum between its images, keeping its symmetry, and wasn't tested for distortions or unstable vibrations. Its cell is converged to about 0.3% by its stress, with any steps made between relaxations in fixed cells.", "The space group and the ground state are the bulk crystal's, as are the sizes of the errors in the later notes, though their warnings about the method hold for the layer too."], "caution": "Some of these results are doubtful; see the notes after them.", "structure": {"free_layer": {"layer_group_in_its_standard_setting": "p-6m2", "cell": {"a": 4.524, "b": 4.524, "gamma": 120.0}, "columns": ["element", "x", "y", "height_Å"], "atoms": [["Ba", 0.6667, 0.3333, -2.057], ["Ba", 0.6667, 0.3333, 2.057], ["Cu", 0.3333, 0.6667, 0.0], ["Zn", 0.0, 0.0, 0.0]], "relaxed_in": "r²SCAN+rVV10"}, "bulk_crystal": {"cell": {"a": 4.505, "c": 16.802}, "sites": [["Ba", "4f", "1/3", "2/3", 0.6245], ["Cu", "2c", "1/3", "2/3", 0.25], ["Zn", "2b", 0, 0, 0.25]], "relaxed_in": "r²SCAN+rVV10", "starting_structure": "a calculated one from the Open Quantum Materials Database"}}, "values": {"exfoliation_energy_meV_per_Å2": 33.1, "exfoliation_energy_meV_per_atom": 145, "exfoliation_energy_from_a_better_stacking_meV_per_Å2": 33.3, "layer_band_gap_eV": 0.0, "layer_states_at_fermi_level_per_eV_per_atom": 0.9, "layer_work_function_eV": 2.71, "layer_magnetic_order": "none", "layer_thickness_between_outermost_nuclei_Å": 4.11, "layer_strain_when_freed_percent": 0.4, "layer_spacing_in_the_crystal_Å": 8.4, "shortest_contact_between_layers_Å": 4.93}, "ground_state": {"method": "r²SCAN+rVV10", "program": "dft", "energy_above_hull_meV_per_atom": 13, "magnetic_order": "none"}, "notes_on_the_results": {"notes": ["Those differ slightly, which adds to the error of any difference between the runs, and can by itself fail a check.", "By an estimate from runs of rigid layers, the crystal would gain 0.3 meV/Å² by sliding its layers to another stacking.", "The shortest contact between the crystal's layers is Ba–Ba, which may be partly a chemical bond, unlike those in the van der Waals crystals of our tests."]}, "run_times": {"this_property": ["r²SCAN+rVV10 single point (8 atoms, 576 k-points): 25 s on 4 vCPUs (Intel Xeon).", "r²SCAN+rVV10 single point, 3 runs (8 atoms, 576 k-points): 9 to 31 s each on 16 vCPUs (AMD EPYC), summing to 59 s.", "r²SCAN+rVV10 single point, 4 runs (4 atoms, 144 k-points, cell with vacuum): from 18 s to 87 s (spin-polarised) on 4 vCPUs, summing to 3.2 min.", "r²SCAN+rVV10 relaxation in a fixed cell, 3 runs (4 atoms, 144 k-points, cell with vacuum, 3 steps): 40 to 51 s each on 4 vCPUs (Intel Xeon), summing to 2.2 min.", "r²SCAN+rVV10 single point with band energies (4 atoms, 144 k-points, bands at 90 k-points, cell with vacuum): 35 s on 4 vCPUs (AMD EPYC).", "Together these used 42 vCPU-minutes."]}}